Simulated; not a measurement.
{"formula": "GaAlSb2", "space_group": "P-4m2", "property": "a dopant's or impurity's charge states, levels and formation energy", "of": {"defect": "Cd on Al's site"}, "series": ["Guests on Al's site in GaAlSb2 (P-4m2)", "Cd on Al's site in different crystals"], "results": {"r²SCAN+rVV10": {"method": {"name": "r²SCAN+rVV10 supercell at one k-point, searched from several starting structures in PBEsol, corrected for its size, and set against HSE06's band edges, with the energies of the states that are stable or nearly so from a larger supercell of 96 atoms at four k-points", "program": "VASP 6.6.1 for the supercells and the alignment of the band edges, and our DFT code for the host's permittivities, gap in HSE06 and competing phases, with our own scripts for the search, the relaxations and the size correction", "known_error": "As it's run here, 23 levels of single acceptors were 0.20 eV from measured ones on average, or 48% of their mean depth, and mostly too deep. It gave no value for 1 more, which may be the harder ones. The tests of the method as it's run here weren't blind: the calculation, and our rules for which values count, were refined after results on those cases had been seen, though nothing was fitted to them. With earlier builds and no larger supercell, a blind test missed our pass mark on 15 acceptors, whose depths were 0.20 eV from measured ones on average (75% of the mean depth), and mostly too large. Formation energies were checked only for 8 interstitial 3d metals in Si, and were 0.43 eV (16%) from measured ones on average, and mostly too low.", "formation_energies": "They are VASP's, all raised by 0.03 eV, which is our DFT code's difference from it on single points at a charge of −1, each with its own elements. That is because VASP's PAW files here are lighter."}, "values": {"host_band_gap_in_HSE06_eV": 1.09, "stable_charges": [0, -1], "transition_levels": [{"charges": "0/-1", "rests_on": "a hydrogen-like model with r²SCAN's band mass", "above_valence_band_eV": 0.02, "below_conduction_band_eV": 1.07, "kind": "shallow acceptor"}], "formation_energy_with_fermi_level_at_valence_band_top_eV": {"0": 0.86, "-1": 0.89}, "formation_energy_with_fermi_level_in_mid_gap_eV": 0.34, "growth_for_these_energies": {"favours_the_defect": "most", "chemical_potentials_from_elements_at_0_K_eV": {"Cd": 0.0, "Al": -0.32}, "in_equilibrium_with": ["solid CdSb from the Materials Project", "solid AlSb from the Materials Project"]}}, "bader_charges": {"method": "Bader's partition of r²SCAN+rVV10's density in our DFT code, on VASP's structures and spins, in units of e. They are usually much smaller than formal charges.", "by_the_cell's_charge": {"−1": {"guest": 0.28, "atom_that_it_replaces": 1.84, "nearest_neighbours": [{"element": "Sb", "count": 4, "mean_charge": -0.81, "in_the_perfect_crystal": -1.12}]}}}, "second_code": {"method": "Our DFT code repeated the stable states in r²SCAN+rVV10 as single points on VASP's structures and spins, with its own PAW files and its own energies of the elements. It then searched each for a lower electronic state, with the spin free and the atoms held. The structures, the band edges, any change in a larger supercell and any hydrogen-like estimate are taken from the first calculation, so those aren't checked.", "formation_energy_from_the_elements_in_mid_gap": {"VASP_eV": 0.62, "dft_eV": 0.65, "difference_as_percent": 4.8}, "search_by_charge": {"−1": "It found no state more than 0.05 eV lower."}}}, "HSE06": {"method": {"name": "HSE06 supercell at one k-point, with the atoms relaxed from where r²SCAN+rVV10 left them after a search in PBEsol, and corrected for its size, with r²SCAN+rVV10's changes of energy in a larger supercell of 96 atoms at four k-points", "program": "Our DFT code, after the semilocal runs in VASP 6.6.1, with our own scripts for the search, the relaxations and the size correction", "known_error": "As it's run here, 22 levels of single acceptors were 0.12 eV from measured ones on average, or 29% of their mean depth. It gave no value for 2 more, which may be the harder ones. The tests of the method as it's run here weren't blind: the calculation, and our rules for which values count, were refined after results on those cases had been seen, though nothing was fitted to them."}, "values": {"host_band_gap_eV": 1.09, "stable_charges": [0, -1], "transition_levels": [{"charges": "0/-1", "above_valence_band_eV": 0.17, "below_conduction_band_eV": 0.92, "doubt": "Its hole may be widely spread, which in so small a cell makes it too deep"}]}}, "DD-RSH-CAM": {"method": {"name": "DD-RSH-CAM supercell at one k-point, with the atoms relaxed from where r²SCAN+rVV10 left them after a search in PBEsol, and corrected for its size, with r²SCAN+rVV10's changes of energy in a larger supercell of 96 atoms at four k-points", "program": "Our DFT code, after the semilocal runs in VASP 6.6.1, with our own scripts for the search, the relaxations and the size correction", "known_error": "As it's run here, 20 levels of single acceptors were 0.53 eV from measured ones on average, or 122% of their mean depth, and mostly too deep. We count that as a miss. It gave no value for 4 more, which may be the harder ones. The tests of the method as it's run here weren't blind: the calculation, and our rules for which values count, were refined after results on those cases had been seen, though nothing was fitted to them."}, "values": {"host_band_gap_eV": 1.16, "stable_charges": [0, -1], "transition_levels": [{"charges": "0/-1", "above_valence_band_eV": 0.23, "below_conduction_band_eV": 0.93, "doubt": "Its hole may be widely spread, which in so small a cell makes it too deep"}]}}}, "agreement": "The functionals r²SCAN+rVV10, HSE06 and DD-RSH-CAM agree that this defect can turn negative (an acceptor level), and that it is stable at a charge of 0 and −1. A level counts here however deep it is, and needn't dope the crystal. The one level that can be compared is (0/−1): r²SCAN+rVV10, HSE06 and DD-RSH-CAM put it 2%, 16% and 20% of the way up their gaps, and differ by 18% of the gap. In r²SCAN+rVV10 it is taken as shallow, with a hydrogen-like model's depth. These results aren't independent: the hybrids start from r²SCAN+rVV10's structures and spins, or from each other's, and try no other charge, and r²SCAN+rVV10 takes HSE06's band edges.", "formation_energy_from_the_elements_in_mid_gap": {"about": "The guest comes from its element at 0 K, and any atom that it replaces returns to its own, so no compound limits their chemical potentials. The Fermi level is in the middle of HSE06's gap, and each method has its own lowest charge there. The elements have r²SCAN's structures and magnetic orders in each method, but for weak moments and moves worth under 0.05 eV, and any change that r²SCAN found in a larger supercell is added in each. Unless it's noted otherwise, the r²SCAN and rev-vdW-DF2 values are VASP's, shifted by our DFT code's difference from it on single points in r²SCAN. The HSE06 value comes from the same code and supercells as its levels, with no dispersion forces. The rev-vdW-DF2 value comes from single points in VASP on r²SCAN's structures and spins, at each charge within 0.5 eV of the lowest in r²SCAN. HSE06's and rev-vdW-DF2's formation energies haven't been checked against measurements.", "r²SCAN+rVV10": {"program": "VASP, shifted towards our DFT code", "charge": -1, "energy_eV": 0.65}, "HSE06": {"program": "our DFT code", "charge": -1, "energy_eV": 0.67, "by_charge_with_fermi_level_at_valence_band_top_eV": {"0": 1.04, "−1": 1.22}}, "rev-vdW-DF2": {"program": "VASP, shifted towards our DFT code", "charge": -1, "energy_eV": 0.71}, "agreement": {"on_the_sign": "they agree", "spread_eV": 0.06, "spread_as_percent_of_the_mean_size": 9}}, "explaining_quantities": {"about": "These are for the first supercell, and the charges that came out stable, except those whose energy is only an estimate. Each functional relaxes from the last one's structure, and stops once it's predicted to gain under 8 meV more (16 in r²SCAN, after its first step), so distances may be a few hundredths of an Å off its own minimum, or still the last one's. One k-point can split bonds that should be equal, by as much as 6% for a soft centre in a narrow gap, and so a splitting of that size doesn't show a real distortion. A guest's move off its site may be false too. Orbitals are Kohn–Sham ones at the supercell's one k-point, which misses the band edges, and count from that functional's own valence-band top with no correction for the cell's charge, so they aren't transition levels. The nearest atoms needn't all be bonded.", "host_band_edges_on_r²SCAN+rVV10's_structure_with_the_mean_potentials_aligned": {"r²SCAN+rVV10": {"valence_band_top_eV": 0.0, "conduction_band_bottom_eV": 0.73}, "HSE06": {"valence_band_top_eV": -0.23, "conduction_band_bottom_eV": 0.86}}, "host_static_permittivity_in_r²SCAN_principal_values": [13.6, 13.6, 13.6], "r²SCAN+rVV10": {"moments_and_shares": "within VASP's atomic spheres", "nearest_atoms_of_the_replaced_atom_Å": {"Sb": [2.66, 2.66, 2.66, 2.66]}, "by_charge": {"-1": {"no_atom_moved_in_this_functional": true, "nearest_atoms_Å": {"Sb": [2.73, 2.73, 2.73, 2.74]}, "guest_off_its_site_Å": 0.01, "largest_move_of_a_host_atom_Å": 0.08, "the_cell's_moment_μB": 0, "highest_filled_orbital": {"eV": -0.01, "percent_on_the_guest": 4}, "lowest_empty_orbital": {"eV": 1.5, "percent_on_the_guest": 0}}}}, "HSE06": {"moments_and_shares": "Hirshfeld's and Voronoi's, in our DFT code", "nearest_atoms_of_the_replaced_atom_Å": {"Sb": [2.65, 2.65, 2.66, 2.66]}, "by_charge": {"0": {"nearest_atoms_Å": {"Sb": [2.74, 2.75, 2.78, 2.78]}, "guest_off_its_site_Å": 0.01, "largest_move_of_a_host_atom_Å": 0.13, "the_cell's_moment_μB": 1, "moment_on_the_guest_μB": 0.04, "highest_filled_orbital": {"eV": -0.07, "percent_on_the_guest": 3}, "lowest_empty_orbital": {"eV": 0.22, "percent_on_the_guest": 4}}, "-1": {"nearest_atoms_Å": {"Sb": [2.76, 2.76, 2.76, 2.76]}, "guest_off_its_site_Å": 0.01, "largest_move_of_a_host_atom_Å": 0.11, "the_cell's_moment_μB": 0, "highest_filled_orbital": {"eV": -0.04, "percent_on_the_guest": 4}, "lowest_empty_orbital": {"eV": 1.88, "percent_on_the_guest": 1}}}}, "DD-RSH-CAM": {"moments_and_shares": "Hirshfeld's and Voronoi's, in our DFT code", "nearest_atoms_of_the_replaced_atom_Å": {"Sb": [2.65, 2.65, 2.65, 2.65]}, "by_charge": {"0": {"nearest_atoms_Å": {"Sb": [2.76, 2.76, 2.79, 2.79]}, "guest_off_its_site_Å": 0.01, "largest_move_of_a_host_atom_Å": 0.14, "the_cell's_moment_μB": 1, "moment_on_the_guest_μB": 0.04, "highest_filled_orbital": {"eV": -0.06, "percent_on_the_guest": 3}, "lowest_empty_orbital": {"eV": 0.32, "percent_on_the_guest": 4}}, "-1": {"nearest_atoms_Å": {"Sb": [2.77, 2.77, 2.77, 2.77]}, "guest_off_its_site_Å": 0.01, "largest_move_of_a_host_atom_Å": 0.12, "the_cell's_moment_μB": 0, "highest_filled_orbital": {"eV": -0.02, "percent_on_the_guest": 4}, "lowest_empty_orbital": {"eV": 1.88, "percent_on_the_guest": 1}}}}}, "structure": {"host": {"relaxed_in": "r²SCAN+rVV10", "relaxed_by": "our DFT code", "cell": {"a": 4.338, "c": 6.129}, "sites": [["Ga", "1a", 0, 0, 0], ["Al", "1c", 0.5, 0.5, 0.5], ["Sb", "2g", 0, 0.5, 0.2487]], "starting_structure": "an ordered model of a disordered alloy, made by putting other elements into a structure from the Materials Project or the Crystallography Open Database and relaxing it with the learned potential PET-OMat"}, "defect_in_r²SCAN+rVV10": {"supercell_vectors_Å": [[-4.338, -8.677, -6.129], [4.338, -8.677, 6.129], [-8.677, 4.338, 6.129]], "the_16_nearest_atoms_from_the_guest_by_charge_Å": {"-1": [["Sb", 0.0, -2.22, 1.6], ["Sb", -2.22, 0.0, -1.59], ["Sb", 0.01, 2.22, 1.59], ["Sb", 2.23, 0.01, -1.59], ["Al", 0.01, -4.32, 0.04], ["Al", -0.02, 4.33, 0.03], ["Al", 4.34, 0.02, 0.0], ["Al", -4.35, 0.0, -0.04], ["Ga", 2.2, -2.15, -3.07], ["Ga", 2.15, -2.19, 3.09], ["Ga", -2.21, 2.16, -3.07], ["Ga", 2.19, 2.17, -3.08], ["Ga", -2.16, 2.21, 3.08], ["Ga", -2.16, -2.19, 3.09], ["Ga", -2.21, -2.15, -3.08], ["Ga", 2.15, 2.22, 3.1]]}}}, "notes": {"on all the methods": ["Charges from +1 to −1 were calculated, in a supercell of 48 atoms whose images lie 11.5 Å apart. There, at one mean-value k-point, away from Γ, VASP relaxed 13 defect structures with PBEsol, and then, with r²SCAN+rVV10, the best at each charge that the defect held. A relaxation stops, often at its first step in the second functional, once it is predicted to gain under 4 meV more in the first or 8 meV in the second (16 after its first step), and that gain is counted. One that runs out of steps may have up to 50 meV left. The size correction (after Kumagai and Oba) uses a static permittivity of 13.6. Of the structures in PBEsol, 4 began from random distortions, at a charge of −1. Where PBEsol left other forms near the best there, the lowest few were relaxed in r²SCAN+rVV10 too. That stage found no clearly lower state that is counted.", "Only the nearest neighbours are listed, so longer bonds may be left out.", "Every value leaves out spin–orbit coupling, which in r²SCAN+rVV10 narrows the host's gap by 0.21 eV (28%).", "The host was relaxed with its symmetry kept. On a coarser k-mesh that both codes took, VASP's gap with the supercell's PAW files differs from our DFT code's in HSE06 by +0.032 eV (+2.9%), and in DD-RSH-CAM by +0.132 eV (+11.2%). The conduction-band bottom is set by our DFT code's gap, so depths below it from VASP's cells would change by as much against VASP's own.", "DD-RSH-CAM's share of exact exchange comes from the electronic permittivity in r²SCAN, and wasn't made self-consistent. Fitted to the screening in the random-phase approximation on r²SCAN's bands, its inverse range is 1.15 Å⁻¹.", "The search can still miss a lower structure. In 91 settled defects of a random sample, twelve further random starting structures at each charge that they held lowered the least energy at some Fermi level by over 0.1 eV in 11, in r²SCAN's first supercell. The median of those falls was 0.4 eV (17% of the gap), and the largest 1.9 eV. Counting unstable charges too, 27 of 424 states fell by over 0.1 eV. This record's values include no such further random structures.", "To scale any error here, 0.1 eV is 9.1% of this crystal's gap in HSE06. The tests and other runs of ours that the methods' notes cite mostly used earlier builds of the programs."], "on r²SCAN+rVV10": ["Aligned by the mean electrostatic potential, HSE06's valence-band top lies 0.23 eV below r²SCAN+rVV10's, and its conduction-band bottom 0.13 eV above r²SCAN+rVV10's, whose gap is 0.73 eV with the supercell's settings. Unless it is said below, a deep level stays put while those edges move, so its depth changes by that edge's shift.", "With r²SCAN+rVV10, VASP also relaxed the states that are stable or nearly so in a larger supercell, of 96 atoms whose images lie 15.0 Å apart, and corrected them likewise. That changed their energies by −0.01 eV at −1. In that cell they and the perfect crystal were last relaxed with four k-points in place of one, which by itself changed their energies by up to 0.01 eV. The results include those changes, while the structures are the first cell's. Any other charge takes the change of the nearest one that was repeated. Counting from the valence-band top, the first cell alone gave (0/−1) shallow, about 0.022 eV from the valence-band top by a hydrogen-like model.", "The level (0/−1) is shallow: no deeper state of its hole was found by a search that began in PBEsol, and a hydrogen-like model with a calculated band mass of 0.3 free-electron masses binds it by roughly 0.022 eV.", "At a charge of −1, it has 4 Sb at 2.73 Å, where Al had 4 Sb at 2.66 Å.", "These energies put the crystal 4 meV per atom above its competing phases of other formulas, which is within the functional's error, so it is taken as level with them, which narrows the chemical potentials' range or fixes them.", "With the Fermi level less than 0.21 eV below the conduction-band bottom its energy is below zero, so it would form until it had pushed the Fermi level back.", "The chemical potentials rest on energies at 0 K in r²SCAN+rVV10, by our DFT code, of the elements, the host and any competing phases, each relaxed within its symmetry and searched for lower magnetic states in small cells. Those phases were picked from lists of known and predicted crystals by earlier calculations and learned potentials' estimates, so one may have been missed. Unmeasured cells that seem to be only the host with a little of the guest weren't counted.", "The formation energy depends only on the difference between the two chemical potentials, and other pairs may give the same."], "on HSE06": ["Our DFT code then relaxed the perfect cell and two of the defect's structures in HSE06, on the same lattice but without dispersion forces. The perfect cell's atoms moved by up to 0.01 Å, which gained 0.00 eV, and the defect's structures were given the same moves beforehand. The valence-band top and the gap of 1.09 eV are HSE06's by our DFT code for the crystal's own cell, whose atoms were relaxed likewise, but on a k-mesh and with its symmetry kept. That hardly changed the gap.", "A carrier is widely spread in the hybrid. In so small a cell such a hole's exchange with itself and the size correction tend to make its level too deep, and it may really be shallow.", "At each structure's end our DFT code searched for a lower electronic state, with the net spin free. The atoms were held in that search, so it can miss a state that is lower only once they have moved. For the states that count it found none more than 0.03 eV lower.", "With r²SCAN+rVV10, VASP also relaxed the states that are stable or nearly so in a larger supercell, of 96 atoms whose images lie 15.0 Å apart, and corrected them likewise. That changed their energies by −0.01 eV at −1. In that cell they and the perfect crystal were last relaxed with four k-points in place of one, which by itself changed their energies by up to 0.01 eV. HSE06 wasn't run in that cell, and its energies at those charges are given the same changes. Any other charge takes the change of the nearest one that was repeated.", "As the Fermi level rises through the gap, the defect's charge goes from 0 to −1. (0/−1) lies 0.17 eV above the valence-band top and 0.92 eV below the conduction-band bottom. No positive state was found to be stable in the gap.", "Counting from the valence-band top, the study from r²SCAN+rVV10's energies, in the same gap, has (0/−1) shallow, about 0.022 eV from the valence-band top by a hydrogen-like model.", "At a charge of −1, it has 4 Sb at 2.76 Å, where Al had 4 Sb at 2.66 Å. At a charge of 0, with one unpaired electron, it has 4 Sb at 2.74 to 2.78 Å, where Al had 4 Sb at 2.66 Å.", "The defect's own relaxation in HSE06 gained 0.01 eV at 0 and 0.01 eV at −1. At a charge of 0 a carrier has a wide orbital, which in so small a cell gains up to 0.09 eV too much by exchange with itself, so it may be bound that much less.", "The following capture's numbers are only for information, and aren't settled, since a carrier has a wide orbital, which so small a cell confines. At a charge of 0 the defect can capture an electron from the conduction-band bottom, which frees 0.92 eV. The atoms then move, by 0.8 amu^½ Å in mass-weighted distance, and give 0.05 eV to phonons, so the emission peaks at 0.87 eV. They relax too little within the cell for the phonons' energy to be told from noise, but by a classical estimate the band is 0.12 eV wide at half its height at 300 K. As it came, that energy is 30 meV, for a Huang–Rhys factor of 1.7, which is only for information. The two states' parabolas cross 3.7 eV up, which is the classical barrier to capture without light. Any error in HSE06's gap passes into these energies."], "on DD-RSH-CAM": ["Our DFT code then relaxed the perfect cell and two of the defect's structures in DD-RSH-CAM, on the same lattice but without dispersion forces. The perfect cell's atoms moved by up to 0.02 Å, which gained 0.02 eV, and the defect's structures were given the same moves beforehand. The valence-band top and the gap of 1.16 eV are DD-RSH-CAM's by our DFT code for the crystal's own cell, whose atoms were relaxed likewise, but on a k-mesh and with its symmetry kept. That narrowed the gap by 0.01 eV. DD-RSH-CAM's share of exact exchange falls from 100% at short range to 8% at long range, which is the inverse of the crystal's electronic permittivity, and is half way between at 0.4 Å.", "A carrier is widely spread in the hybrid. In so small a cell such a hole's exchange with itself and the size correction tend to make its level too deep, and it may really be shallow.", "At each structure's end our DFT code searched for a lower electronic state, with the net spin free. The atoms were held in that search, so it can miss a state that is lower only once they have moved. For the states that count it found none more than 0.03 eV lower.", "With r²SCAN+rVV10, VASP also relaxed the states that are stable or nearly so in a larger supercell, of 96 atoms whose images lie 15.0 Å apart, and corrected them likewise. That changed their energies by −0.01 eV at −1. In that cell they and the perfect crystal were last relaxed with four k-points in place of one, which by itself changed their energies by up to 0.01 eV. DD-RSH-CAM wasn't run in that cell, and its energies at those charges are given the same changes. Any other charge takes the change of the nearest one that was repeated.", "As the Fermi level rises through the gap, the defect's charge goes from 0 to −1. (0/−1) lies 0.23 eV above the valence-band top and 0.93 eV below the conduction-band bottom. No positive state was found to be stable in the gap.", "Counting from the valence-band top, the study from r²SCAN+rVV10's energies, in HSE06's gap of 1.1 eV, has (0/−1) shallow, about 0.022 eV from the valence-band top by a hydrogen-like model.", "At a charge of −1, it has 4 Sb at 2.77 Å, where Al had 4 Sb at 2.65 Å. At a charge of 0, with one unpaired electron, it has 4 Sb at 2.76 to 2.79 Å, where Al had 4 Sb at 2.65 Å.", "The defect's own relaxation in DD-RSH-CAM gained 0.02 eV at 0 and 0.02 eV at −1. At a charge of 0 a carrier has a wide orbital, which in so small a cell gains up to 0.14 eV too much by exchange with itself, so it may be bound that much less.", "The following capture's numbers are only for information, and aren't settled, since a carrier has a wide orbital, which so small a cell confines. At a charge of 0 the defect can capture an electron from the conduction-band bottom, which frees 0.93 eV. The atoms then move, by 0.8 amu^½ Å in mass-weighted distance, and give 0.05 eV to phonons, so the emission peaks at 0.88 eV. They relax too little within the cell for the phonons' energy to be told from noise, but by a classical estimate the band is 0.12 eV wide at half its height at 300 K. As it came, that energy is 30 meV, for a Huang–Rhys factor of 1.7, which is only for information. The two states' parabolas cross 3.9 eV up, which is the classical barrier to capture without light. Any error in DD-RSH-CAM's gap passes into these energies."]}, "run_times": ["HSE06 single point, with a search for lower states, in our DFT code, 2 runs (48 atoms): 57 to 128 s each on 8 vCPUs (AMD EPYC).", "HSE06 relaxation, with a search for lower states, in our DFT code, 3 runs (48 atoms): 73 to 248 s each on 8 vCPUs (AMD EPYC).", "HSE06 band edges of the host in our DFT code (4 atoms): 7 s on 16 vCPUs (AMD EPYC).", "HSE06 relaxation of the host's own cell in our DFT code (4 atoms): 20 s on 8 vCPUs (Intel Xeon).", "HSE06 band edges of the host in our DFT code (4 atoms): 28 s on 8 vCPUs (Intel Xeon).", "DD-RSH-CAM single point, with a search for lower states, in our DFT code, 2 runs (48 atoms): 74 to 149 s each on 8 vCPUs (AMD EPYC).", "DD-RSH-CAM relaxation, with a search for lower states, in our DFT code, 3 runs (48 atoms): 109 to 611 s each on 8 vCPUs (AMD EPYC, Intel Xeon).", "DD-RSH-CAM band edges of the host in our DFT code (4 atoms): 7 s on 16 vCPUs (AMD EPYC).", "DD-RSH-CAM relaxation of the host's own cell in our DFT code (4 atoms): 11 s on 8 vCPUs (AMD EPYC).", "DD-RSH-CAM band edges of the host in our DFT code (4 atoms): 43 s on 8 vCPUs (Intel Xeon).", "HSE06 single point of a reference in our DFT code, 2 runs (1 to 2 atoms): 11 to 17 s each on 8 vCPUs (AMD EPYC).", "r²SCAN+rVV10 single point, with a search for lower states, in our DFT code, 2 runs (48 atoms): 41 to 76 s each on 8 vCPUs (AMD EPYC, Intel Xeon).", "r²SCAN+rVV10 single point of a reference in our DFT code, 2 runs (1 to 2 atoms): 4 s each on 8 vCPUs (AMD EPYC)."]}